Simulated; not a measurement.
{"formula": "Rb4Cd3SnBr12", "space_group": "Im-3m", "property": "Mössbauer parameters", "of": {"nucleus": "119Sn"}, "method": {"name": "r²SCAN+rVV10", "program": "dft", "known_error": "In our tests its isomer shifts missed 27 measured ones by 0.12 mm/s on average, and its splittings were typically a quarter off, and too large for tin(II)."}, "notes": ["The parameters are for atoms at rest. Velocities are for the γ ray of 23.87 keV.", "The isomer shift is against CaSnO₃ or SnO₂, from the density at the nucleus by a straight line that is fitted to the measured shifts of 27 sites. How well it ranks similar crystals hasn't been tested.", "The values leave out spin–orbit coupling.", "The remaining notes are on the crystal's structure and ground state.", "The gap of a halide in r²SCAN+rVV10 is typically 25 to 35% too narrow, by our tests."], "values": {"sites": {"Sn": {"isomer_shift_mm_per_s": 4.02, "quadrupole_splitting_mm_per_s": 0}}}, "structure": {"cell": {"a": 11.063}, "sites": [["Rb", "8c", 0.25, 0.25, 0.25], ["Cd", "6b", 0, 0.5, 0.5], ["Sn", "2a", 0, 0, 0], ["Br", "12d", 0.25, 0, 0.5], ["Br", "12e", 0.2567, 0, 0]], "relaxed_in": "r²SCAN+rVV10", "starting_structure": "a calculated one from the Alexandria database"}, "ground_state": {"method": "r²SCAN+rVV10", "program": "dft", "energy_above_hull_meV_per_atom": 51, "magnetic_order": "none"}, "notes_on_the_results": {"notes": ["By Löwdin's projections, Sn's valence shell holds 1.89 s and 1.53 p electrons. These counts move charge from anions to cations, so they compare only between sites with like neighbours, and to about 0.03 electron. In a few test crystals an s electron was worth about +3.6 mm/s of shift, and a p electron −0.4."]}, "run_times": {"this_property": ["r²SCAN+rVV10 single point with electric field gradients (20 atoms, 4×4×4 k-mesh): 33 s on 4 vCPUs (Intel Xeon).", "r²SCAN+rVV10 single point (20 atoms, 4×4×4 k-mesh): 35 s on 4 vCPUs (Intel Xeon).", "Together these used 4.5 vCPU-minutes."]}}